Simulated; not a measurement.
{"formula": "Au8Zn5Ga", "space_group": "I-4", "property": "plasma frequency and Fermi velocity", "method": {"name": "r²SCAN", "program": "The DFT code and BoltzTraP2 26.3.1", "known_error": "In our tests on 28 metals, its plasma frequencies missed the measured ones by 13% in the median and were mostly too high, most of all in the magnets Fe and FeSn, at 1.7 and 2.6 times the measured."}, "notes": ["BoltzTraP2 interpolated the bands from 2394 irreducible k-points. The sums over the Fermi surface are at 300 K, without spin–orbit coupling. The plasma frequency is Drude's, unscreened. All electrons are taken to have one mean free path λ, which isn't calculated. Correlations that make electrons heavier are left out."], "values": {"plasma_frequency_eV": 6.07, "rms_fermi_velocity_1e5_m_per_s": 9.2, "resistivity_times_mean_free_path_1e-16_ohm_m2": 12.9, "lowest_plasma_frequency_eV": 5.99, "highest_plasma_frequency_eV": 6.12, "resistivity_times_mean_free_path_along_best_axis_1e-16_ohm_m2": 12.9, "resistivity_times_mean_free_path_along_worst_axis_1e-16_ohm_m2": 13.0}, "structure": {"cell": {"a": 7.611, "c": 8.258}, "sites": [["Au", "8g", 0.0716, 0.3288, 0.934], ["Au", "8g", 0.096, 0.1698, 0.2676], ["Zn", "2a", 0, 0, 0], ["Zn", "8g", 0.12, 0.2236, 0.5908], ["Ga", "2c", 0, 0.5, 0.25]], "relaxed_in": "r²SCAN", "starting_structure": "a calculated one from the Alexandria database"}, "ground_state": {"method": "r²SCAN", "program": "dft", "energy_above_hull_meV_per_atom": 87, "magnetic_order": "none"}, "notes_on_the_results": {"notes": ["The plasma frequency is 6.12 eV in the ab plane and 5.99 along c, with a root mean square of 6.07. On their own k-mesh, these sums have 0.29 states per eV and atom at the Fermi level.", "The resistivity times λ is 12.9 × 10⁻¹⁶ Ω m² in the ab plane and 13.0 along c, with a harmonic mean of 12.9."]}, "run_times": {"this_property": ["r²SCAN single point with band energies, 12 runs (14 atoms, 192 k-points): from 19 s (bands at 125 k-points) to 3.3 min (bands at 798 k-points) on 16 vCPUs (Intel Xeon), summing to 19 min.", "BoltzTraP2, band interpolation and Boltzmann transport, 5 runs (14 atoms): from 9 s (8 bands, 46 irreducible k-points) to 38 s (8 bands, 2,394 irreducible k-points) on 4 vCPUs (AMD EPYC), summing to 82 s.", "Together these used 5.2 vCPU-hours."]}}